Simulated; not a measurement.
{"formula": "SrCO3", "space_group": "Pnma", "property": "point defect", "of": {"defect": "interstitial O"}, "method": {"name": "HSE06 supercell at one k-point, with the atoms held where r²SCAN left them after a search in PBEsol, and corrected for its size", "program": "VASP 6.6.1, with our DFT code for the band gap and the permittivities, and pydefect 0.10.1 for the correction"}, "notes": ["Charges from +2 to −2 were calculated, in a supercell of 80 atoms whose images lie 10.3 Å apart. There, at one mean-value k-point, away from Γ, VASP relaxed 16 defect structures with PBEsol, and then, with r²SCAN, the best at each charge that the defect held. A relaxation stops, often at its first step in the second functional, once it is predicted to gain under 4 meV more in the first or 8 meV in the second, and that gain is counted. One that runs out of steps may have up to 50 meV left. The size correction (after Kumagai and Oba) uses a static permittivity of 6.3 to 7.9 by axis.", "Each charge's spin was chosen at a k-point that splits degenerate levels, and in PBEsol unless another came close there, so a higher one may be the true one. Only its likeliest places were calculated, so a lower one may have been missed. Only the nearest neighbours are listed, so longer bonds may be left out.", "The remaining notes are on the crystal's structure and ground state.", "The gap in r²SCAN is typically 20 to 30% too narrow, by our tests."], "caution": "Some of these results are doubtful; see the notes after them.", "values": {"host_band_gap_eV": 6.44, "stable_charges": [1, 0, -1, -2], "transition_levels": [{"charges": "+1/0", "above_valence_band_eV": 0.63, "below_conduction_band_eV": 5.82}, {"charges": "0/-1", "above_valence_band_eV": 3.0, "below_conduction_band_eV": 3.44}, {"charges": "-1/-2", "above_valence_band_eV": 3.79, "below_conduction_band_eV": 2.65}]}, "structure": {"cell": {"a": 5.987, "b": 5.114, "c": 8.434}, "sites": [["Sr", "4c", 0.2434, 0.25, 0.0837], ["C", "4c", 0.087, 0.25, 0.7416], ["O", "4c", 0.0963, 0.25, 0.5894], ["O", "8d", 0.0876, 0.0321, 0.8183]], "relaxed_in": "r²SCAN", "starting_structure": "a measured one from the Crystallography Open Database"}, "ground_state": {"method": "r²SCAN", "program": "our DFT code", "energy_above_hull_meV_per_atom": 0, "magnetic_order": "none"}, "notes_on_the_results": {"notes": ["VASP then ran HSE06 on four of the defect's structures and on the perfect cell, with the atoms held. Those are the states that were stable in r²SCAN or might become so, and the hybrid hasn't tested any other charge. The valence-band top is the perfect cell's highest level, moved by r²SCAN's step from its k-point to the true top, and the gap of 6.4 eV is HSE06's by our DFT code.", "As the Fermi level rises through the gap, the defect's charge goes from +1 to 0, then −1, then −2. (+1/0) lies 0.63 eV above the valence-band top and 5.82 eV below the conduction-band bottom. (0/−1) lies 3.00 eV above the valence-band top and 3.44 eV below the conduction-band bottom. (−1/−2) lies 3.79 eV above the valence-band top and 2.65 eV below the conduction-band bottom.", "Counting from the valence-band top, the study from r²SCAN's energies, in the same gap, has (+1/0) at 0.81 eV; (0/−1) at 2.77 eV; (−1/−2) at 3.73 eV.", "At a charge of −2, it has 4 Sr at 2.39 to 2.62 Å and 3 O at 2.76 Å, and one O atom has moved 1.6 Å away from it. At a charge of −1, with one unpaired electron and 87% of the atoms' spin on one O, it has 1 C at 1.29 Å, and one O atom has moved 1.0 Å away from it. At a charge of 0, it has 1 O at 1.45 Å. At a charge of +1, with one unpaired electron and 61% of the atoms' spin on one O, it has 1 O at 1.37 Å.", "At a charge of +1, HSE06 leaves a force of 1.5 eV/Å, net of any in the perfect cell, on an atom, so that state might gain up to some tenths of an eV by relaxing.", "In the study in r²SCAN, the last hole at a charge of +1 is bound hardly more deeply, if at all, than one that traps itself in the perfect crystal, which gains 0.79 eV with its self-interaction avoided. So it may belong or pass to the host, and that charge may not be stable. HSE06 often makes so wide a gap too narrow, by a few tenths of an eV or, in the widest, by over 2 eV, so levels may lie further from one edge or both than is given, and one just inside the true gap may be missed."], "on_the_method": {"known_error": "This sort of defect wasn't checked systematically, but donors' levels deeper than 0.1 eV were 0.3 eV from measured ones on average, and anion vacancies' 0.5 eV."}}, "run_times": {"this_property": ["Our DFT code, r²SCAN single point (20 atoms, 36 k-points): 4 s on 4 vCPUs (AMD EPYC).", "Our DFT code, HSE06 single point with band energies (20 atoms, 24 k-points, bands at 1 k-point): 35 s on 16 vCPUs (Intel Xeon).", "Our DFT code, r²SCAN single point with band energies (20 atoms, 90 k-points, bands at 4 k-points): 10 s on 4 vCPUs (AMD EPYC).", "Our DFT code, r²SCAN DFPT Γ-point phonons, permittivity and Born charges with their ground state (20 atoms, 36 k-points, further k-points of its own for the field's response): 32 s on 16 vCPUs (AMD EPYC).", "pydefect, finite-size charge corrections, 18 runs: 2 to 4 s each on 4 vCPUs, summing to 42 s.", "Its runs, timed or not, include those on the perfect crystal, and the semilocal search for the defect's structures."]}}